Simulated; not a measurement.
{"material": "amorphous SiO₂", "defect": "Bi in place of Si", "method": "These results are calculated by density functional theory, in the hybrid HSE06 unless a key names another functional. The film is modelled by 6 periodic cells, with no surface, which were chosen from 12 for a low energy, a wide gap and few dangling bonds. First the learned potential PET-MAD-S 1.6 quenched them from the melt at about 80 K/ps, with springs to keep hot anions from pairing. r²SCAN then aged each by keeping whichever of over 100 local disturbances lowered it, and r²SCAN+rVV10 relaxed it to zero stress. Plain r²SCAN then relaxed its atoms once more. Each site is a random Si atom of a cell. The film only relaxes about the defect, and isn't melted or annealed with it, so an impurity that was there during growth may be bonded otherwise. Our plane-wave PAW DFT code relaxed each charge at fixed volume and spin, first in r²SCAN (500 eV) from distorted starts and from the neighbouring charges' structures, and then in HSE06 (450 eV) from the best of those, at the k-point (¼, ¼, ¼), with Γ too for the band edges. Spin–orbit coupling and zero-point motion are left out. Charged cells have Kumagai and Oba's correction, and vertical levels that of Gake et al., both in our own code, with the film's dielectric constants from perturbation theory in r²SCAN, at Γ in one to three of its cells.", "known_error": "In our tests, mostly on vacancies, H and main-group guests in oxides and nitrides, a site's thermodynamic level in HSE06 moved by 0.05 eV in VASP at the same structures (root mean square), by 0.2 in a cell four times as large, and by 0.2 with 60% more starts, which moved a mean of six sites by 0.1. Most hardly moved, and a few by 1 eV or more. Those starts moved HSE06's vertical levels by 0.4 eV, and formation energies in both HSE06 and r²SCAN by 0.2, apart from two sites in Si₃N₄. Where we compared them, HSE06's gaps of such cells lay from about 1.5 eV under measured ones (SiO₂ and AlN) to about 1 over (Nb₂O₅), so whether a level near an edge is in a real film's gap isn't settled.", "check_against_measurements": "In HSE06, eleven vertical levels in amorphous oxides were 0.9 eV from measured absorption, photoemission and detrapping energies (root mean square), which misses our bar of 0.6, though an absorption also has the attraction that these leave out. The error in a change was 1.2 eV, against 2.1 for predicting none. HSE06's thermodynamic levels in two silicate glasses failed against redox potentials in melts: under 80% of pairs were in order, and changes were worse than predicting none. A melt compensates each charge and these cells don't, and the errors follow the defect's charge, by about 1 eV for each unit.", "warnings": ["Some of these results are doubtful; see the notes after them."], "definitions": "A level is the Fermi level at which two relaxed charges are equal in energy, whatever barrier lies between them. A vertical level keeps the atoms of its first charge, and has no attraction between electron and hole. Each method's edges are its own highest filled and lowest empty levels of the same cell with nothing added. They can be tail states, and they and the film's own traps can lie on the miscoordinated atoms that a fast quench leaves. U is the level at which a charge gains an electron less that at which it loses one. It is given only at sites where every carrier is on or beside the defect, and the spin on the Bi changes in both steps with no bond between anions made or broken, so its mean needn't be the difference of the mean levels. A carrier counts as spread if under about half of it lies in a sphere of 15 atoms' volume. So small a cell can't hold a shallow, hydrogen-like state. A state with no unpaired electron is spin-restricted. Each method has its own state of each charge, which is the lowest that it found, except that one with a spread carrier has to be 0.7 eV lower to count, and one with a carrier trapped elsewhere 0.5 eV. Charges that weren't tried can be lower, as the film itself can trap further carriers. A bond is any contact within 0.45 Å of the covalent radii's sum that no third atom bridges at over 80°. Formation energies have the Fermi level at the method's own valence edge, and exchange atoms with rhombohedral Bi and Si. They leave out what the glass itself gained, where undoing the defect shows a gain. If the Bi held all the change, its formal valence would be the charge plus 4. An atom's spin or share is that in its Voronoi cell.", "charges_tried": ["+1", "0", "−1", "−2"], "site": "2 of 6", "place_angstrom": [5.88, 2.74, 10.65], "bonds_of_the_Si_that_was_there_in_r2scan": "O at 1.60, O at 1.62, O at 1.63, O at 1.64 Å", "the_host_cells_atoms_by_number_of_bonds_in_r2scan": {"O": {"2": 72}, "Si": {"4": 36}}, "structure_before_relaxing_made_from_the_r2scan_host": {"lattice_angstrom": [[11.727, 0.015, -0.007], [0.015, 11.403, 0.171], [-0.007, 0.171, 11.573]], "positions_angstrom": {"O1": [3.82, 2.45, 1.67], "O2": [4.86, 1.62, 11.24], "O3": [5.85, 9.45, 1.54], "O4": [7.17, 10.68, 3.38], "O5": [0.85, 3.22, 7.81], "O6": [8.36, 8.76, 2.03], "O7": [6.43, 3.31, 5.99], "O8": [9.11, 4.17, 11.43], "O9": [11.18, 3.27, 10.03], "O10": [3.22, 9.47, 1.35], "O11": [8.32, 3.77, 4.19], "O12": [1.16, 5.36, 11.24], "O13": [7.91, 1.78, 7.53], "O14": [8.79, 6.46, 0.84], "O15": [11.63, 5.28, 2.88], "O16": [5.78, 6.83, 11.23], "O17": [3.09, 5.37, 9.44], "O18": [7.32, 2.04, 10.7], "O19": [3.64, 5.29, 0.4], "O20": [8.17, 5.28, 6.36], "O21": [9.35, 11.15, 6.89], "O22": [2.46, 0.52, 0.26], "O23": [4.16, 6.84, 4.23], "O24": [1.59, 3.27, 2.78], "O25": [9.71, 1.6, 11.51], "O26": [4.35, 0.02, 2.32], "O27": [10.11, 4.2, 7.78], "O28": [1.82, 3.36, 5.32], "O29": [9.74, 2.1, 5.67], "O30": [3.39, 2.97, 7.4], "O31": [10.5, 1.63, 8.13], "O32": [2.71, 7.66, 7.98], "O33": [7.91, 6.12, 9.99], "O34": [2.26, 5.29, 6.94], "O35": [10.15, 9.5, 11.03], "O36": [11.37, 3.28, 1.02], "O37": [10.45, 6.17, 10.46], "O38": [9.48, 6.71, 3.33], "O39": [6.07, 1.78, 3.05], "O40": [0.41, 8.67, 6.94], "O41": [2.91, 10.07, 10.35], "O42": [8.49, 11.21, 10.05], "O43": [2.39, 10.21, 7.74], "O44": [5.48, 5.63, 2.1], "O45": [10.49, 5.0, 5.21], "O46": [3.56, 0.79, 8.89], "O47": [9.61, 8.83, 5.98], "O48": [8.69, 1.38, 3.32], "O49": [3.83, 4.37, 3.79], "O50": [10.86, 8.05, 1.54], "O51": [5.88, 4.16, 11.47], "O52": [2.65, 8.63, 5.55], "O53": [0.72, 6.24, 8.84], "O54": [0.58, 7.9, 10.9], "O55": [0.8, 9.96, 0.5], "O56": [4.88, 9.89, 8.46], "O57": [7.2, 9.56, 7.13], "O58": [11.51, 7.32, 4.8], "O59": [6.25, 5.4, 4.52], "O60": [7.83, 11.16, 0.94], "O61": [7.63, 8.71, 10.56], "O62": [7.03, 0.81, 5.27], "O63": [10.34, 6.71, 7.13], "O64": [10.8, 2.86, 3.47], "O65": [5.33, 1.24, 7.14], "O66": [3.54, 1.84, 4.09], "O67": [5.32, 2.93, 9.14], "O68": [4.46, 9.29, 3.81], "O69": [5.12, 8.33, 6.26], "O70": [9.31, 9.15, 8.58], "O71": [6.15, 7.63, 8.66], "O72": [2.7, 3.19, 10.94], "Si73": [8.33, 0.85, 11.11], "Si74": [0.28, 6.41, 10.38], "Si75": [0.06, 3.68, 2.53], "Si76": [4.47, 9.85, 2.3], "Si77": [10.8, 6.07, 4.03], "Si78": [5.82, 8.86, 7.63], "Si79": [11.47, 8.79, 0.22], "Si80": [9.37, 1.3, 7.03], "Si81": [6.67, 1.8, 6.49], "Si82": [3.46, 10.57, 8.91], "Si83": [10.33, 3.1, 11.4], "Si84": [8.88, 9.63, 10.06], "Si85": [6.84, 7.34, 10.1], "Si86": [11.11, 3.1, 8.43], "Si87": [3.4, 1.83, 0.23], "Si88": [8.82, 9.66, 7.13], "Si89": [2.02, 8.8, 7.04], "Si90": [7.33, 9.98, 1.93], "Si91": [4.92, 5.55, 3.63], "Si92": [2.36, 10.31, 0.25], "Si93": [4.12, 8.26, 4.99], "Si94": [10.93, 7.91, 6.2], "Si95": [4.49, 1.52, 2.82], "Si96": [7.23, 0.81, 3.68], "Si97": [7.3, 4.45, 5.26], "Si98": [9.41, 2.56, 4.17], "Si99": [9.04, 5.75, 11.09], "Si100": [2.69, 3.24, 3.97], "Si101": [2.24, 6.15, 8.3], "Si102": [2.64, 4.81, 10.9], "Si103": [4.38, 2.0, 8.19], "Si104": [9.36, 7.51, 1.93], "Si105": [5.25, 5.38, 0.51], "Si106": [9.77, 5.28, 6.65], "Si107": [2.07, 3.68, 6.87], "Bi108": [5.88, 2.74, 10.65]}}, "gap_in_hse06_ev": 7.51, "gap_in_r2scan_ev": 6.36, "levels": [{"charges": "+1/0", "above_valence_edge_in_hse06_ev": 2.51, "below_conduction_edge_in_hse06_ev": 5.0, "above_valence_edge_in_r2scan_ev": 1.4, "notes_on_hse06": ["Here the spin changes on the atoms beside the Bi, and hardly on the Bi itself."]}, {"charges": "0/−1", "above_valence_edge_in_hse06_ev": 2.92, "below_conduction_edge_in_hse06_ev": 4.6, "above_valence_edge_in_r2scan_ev": 2.12, "notes_on_hse06": ["Here the spin changes on the atoms beside the Bi, and hardly on the Bi itself."]}, {"charges": "−1/−2", "above_valence_edge_in_hse06_ev": 7.01, "below_conduction_edge_in_hse06_ev": 0.5, "above_valence_edge_in_r2scan_ev": 6.13}], "vertical_levels": [{"from_charge": "+1", "to_charge": "0", "above_valence_edge_in_hse06_ev": 6.71, "below_conduction_edge_in_hse06_ev": 0.8}, {"from_charge": "0", "to_charge": "+1", "above_valence_edge_in_hse06_ev": -0.11, "below_conduction_edge_in_hse06_ev": 7.62, "notes_on_hse06": ["Here it lies within the valence band."]}, {"from_charge": "0", "to_charge": "−1", "above_valence_edge_in_hse06_ev": 5.14, "below_conduction_edge_in_hse06_ev": 2.37}, {"from_charge": "−1", "to_charge": "0", "above_valence_edge_in_hse06_ev": 1.67, "below_conduction_edge_in_hse06_ev": 5.84}, {"from_charge": "−2", "to_charge": "−1", "above_valence_edge_in_hse06_ev": 5.43, "below_conduction_edge_in_hse06_ev": 2.08}], "states_in_hse06": [{"charge": "+1", "unpaired_electrons": 0, "lowest_of_the_charges_tried_at_fermi_levels": "below 2.51 eV", "formation_energy_in_r2scan_ev": 5.33, "correction_included_in_hse06_ev": 0.59, "bonds_of_the_added_Bi": "O at 2.03, O at 2.04, O at 2.42, O at 2.47 Å", "new_bonds_between_anions": ["O2–O67 at 1.44 Å"], "unpaired_electrons_tried_in_either_method": [0], "starts": {"HSE06": 1, "r²SCAN": 9}, "largest_force_ev_per_angstrom": 0.011, "relaxed_positions_of_atoms_that_moved_over_0.15_angstrom": {"O1": [4.22, 2.19, 1.39], "O2": [4.7, 2.21, 10.49], "O3": [5.95, 9.66, 1.55], "O4": [7.23, 10.53, 3.6], "O5": [0.82, 3.21, 7.62], "O6": [8.27, 8.55, 2.19], "O8": [9.02, 4.16, 11.12], "O10": [3.34, 9.48, 1.25], "O12": [1.17, 5.6, 11.29], "O15": [11.77, 5.25, 2.97], "O16": [5.71, 7.15, 11.25], "O18": [7.2, 1.85, 11.53], "O22": [2.67, 0.52, 0.06], "O23": [4.09, 6.66, 4.67], "O24": [1.58, 3.19, 2.56], "O26": [4.21, -0.12, 2.62], "O28": [1.78, 3.56, 5.09], "O29": [9.88, 2.18, 5.68], "O30": [3.31, 2.76, 6.99], "O35": [10.19, 9.72, 11.06], "O36": [11.23, 3.55, 0.94], "O38": [9.56, 6.58, 3.29], "O39": [6.12, 1.58, 3.09], "O42": [8.38, 11.33, 10.24], "O44": [5.27, 6.28, 2.23], "O46": [3.28, 0.69, 8.74], "O48": [8.71, 1.24, 3.52], "O49": [3.77, 4.48, 3.45], "O51": [6.18, 4.65, 12.03], "O54": [0.46, 8.04, 10.78], "O59": [6.23, 5.26, 4.37], "O60": [8.28, 10.98, 1.25], "O62": [6.89, 0.77, 5.43], "O65": [5.48, 1.38, 7.54], "O66": [3.56, 1.99, 3.91], "O67": [4.32, 2.98, 9.33], "O68": [4.51, 8.93, 3.65], "O70": [9.35, 9.39, 8.62], "O72": [2.48, 3.36, 11.18], "Si73": [8.4, 0.8, 11.45], "Si82": [3.35, 10.48, 8.84], "Si84": [8.9, 9.8, 10.11], "Si85": [6.81, 7.51, 10.13], "Si87": [3.4, 1.95, 0.04], "Si90": [7.44, 9.91, 2.12], "Si96": [7.24, 0.68, 3.85], "Si100": [2.68, 3.34, 3.76], "Si102": [2.62, 4.97, 10.99], "Si103": [4.07, 1.9, 8.08], "Si105": [5.25, 5.78, 0.69], "Si107": [2.03, 3.68, 6.67], "Bi108": [6.75, 3.5, 10.45]}}, {"charge": "0", "unpaired_electrons": 1, "carriers": "on or beside the defect", "lowest_of_the_charges_tried_at_fermi_levels": "above 2.51 eV and below 2.92 eV", "formation_energy_in_r2scan_ev": 6.73, "bonds_of_the_added_Bi": "O at 2.06, O at 2.07, O at 2.18, O at 2.47 Å", "atoms_with_most_spin": [{"atom": "O67", "spin": 0.6, "from_the_added_atom_angstrom": 2.5, "bonds": "Si at 1.62, Bi at 2.47 Å"}, {"atom": "O2", "spin": 0.38, "from_the_added_atom_angstrom": 2.2, "bonds": "Si at 1.64, Bi at 2.18 Å"}], "unpaired_electrons_tried_in_either_method": [1], "starts": {"HSE06": 1, "r²SCAN": 19}, "largest_force_ev_per_angstrom": 0.015, "relaxed_positions_of_atoms_that_moved_over_0.15_angstrom": {"O1": [4.14, 2.23, 1.49], "O2": [4.8, 1.93, 10.64], "O3": [5.96, 9.69, 1.55], "O4": [7.26, 10.54, 3.59], "O5": [0.81, 3.23, 7.61], "O6": [8.25, 8.5, 2.2], "O8": [9.07, 4.14, 11.14], "O10": [3.36, 9.49, 1.26], "O15": [11.77, 5.24, 2.96], "O16": [5.71, 7.13, 11.27], "O17": [3.12, 5.53, 9.56], "O18": [7.26, 1.8, 11.62], "O19": [3.63, 5.47, 0.49], "O22": [2.64, 0.53, 0.12], "O23": [4.08, 6.67, 4.65], "O24": [1.6, 3.19, 2.58], "O26": [4.21, -0.12, 2.66], "O28": [1.76, 3.63, 5.08], "O30": [3.24, 2.61, 6.88], "O34": [2.45, 5.16, 7.04], "O35": [10.23, 9.66, 11.03], "O36": [11.27, 3.49, 0.95], "O38": [9.56, 6.56, 3.29], "O39": [6.1, 1.58, 3.13], "O42": [8.42, 11.3, 10.25], "O44": [5.32, 6.23, 2.23], "O46": [3.3, 0.75, 8.74], "O48": [8.7, 1.27, 3.48], "O49": [3.79, 4.46, 3.47], "O51": [6.03, 4.58, 11.94], "O59": [6.23, 5.28, 4.42], "O60": [8.38, 10.9, 1.24], "O62": [6.95, 0.76, 5.42], "O65": [5.45, 1.32, 7.48], "O66": [3.54, 1.98, 3.98], "O67": [4.44, 3.23, 9.04], "O68": [4.55, 8.93, 3.66], "O70": [9.33, 9.35, 8.62], "O72": [2.61, 3.35, 11.15], "Si73": [8.46, 0.77, 11.47], "Si84": [8.91, 9.76, 10.12], "Si85": [6.82, 7.48, 10.15], "Si87": [3.5, 1.91, 0.04], "Si90": [7.47, 9.89, 2.11], "Si96": [7.24, 0.69, 3.84], "Si100": [2.68, 3.34, 3.78], "Si102": [2.64, 4.96, 11.02], "Si103": [4.1, 1.97, 8.08], "Si105": [5.22, 5.75, 0.68], "Si107": [2.05, 3.65, 6.66], "Bi108": [6.5, 3.28, 10.4]}}, {"charge": "−1", "unpaired_electrons": 0, "carriers": "on or beside the defect", "lowest_of_the_charges_tried_at_fermi_levels": "above 2.92 eV and below 7.01 eV", "formation_energy_in_r2scan_ev": 8.85, "correction_included_in_hse06_ev": 0.21, "bonds_of_the_added_Bi": "O at 2.10, O at 2.15, O at 2.15, O at 2.25 Å", "unpaired_electrons_tried_in_either_method": [0, 2], "starts": {"HSE06": 1, "r²SCAN": 25}, "largest_force_ev_per_angstrom": 0.017, "relaxed_positions_of_atoms_that_moved_over_0.15_angstrom": {"O1": [3.97, 2.28, 1.59], "O2": [4.87, 1.71, 10.89], "O3": [5.97, 9.69, 1.52], "O4": [7.3, 10.58, 3.49], "O5": [0.59, 3.32, 7.51], "O6": [8.19, 8.43, 2.23], "O8": [9.09, 4.1, 11.2], "O10": [3.36, 9.48, 1.29], "O14": [8.88, 6.3, 0.86], "O15": [11.75, 5.23, 2.98], "O16": [5.7, 7.13, 11.25], "O18": [7.36, 1.71, 11.65], "O19": [3.57, 5.51, 0.44], "O23": [4.05, 6.7, 4.61], "O24": [1.59, 3.17, 2.59], "O25": [9.94, 1.55, 11.5], "O26": [4.23, -0.11, 2.67], "O27": [9.91, 4.26, 7.86], "O28": [1.71, 3.64, 5.06], "O30": [2.97, 2.53, 6.97], "O31": [10.35, 1.7, 8.15], "O32": [2.72, 7.59, 7.84], "O34": [2.35, 5.16, 7.01], "O35": [10.29, 9.54, 10.95], "O36": [11.26, 3.43, 1.0], "O38": [9.55, 6.55, 3.34], "O39": [6.07, 1.63, 3.1], "O42": [8.51, 11.25, 10.2], "O44": [5.25, 6.23, 2.19], "O46": [3.43, 0.77, 8.79], "O49": [3.76, 4.46, 3.5], "O51": [5.93, 4.55, 11.88], "O59": [6.21, 5.33, 4.37], "O60": [8.49, 10.76, 1.17], "O65": [5.2, 1.2, 7.02], "O67": [4.83, 3.19, 8.7], "O68": [4.59, 8.96, 3.67], "Si73": [8.53, 0.71, 11.44], "Si87": [3.53, 1.84, 0.09], "Si90": [7.49, 9.86, 2.05], "Si91": [4.81, 5.67, 3.64], "Si100": [2.67, 3.33, 3.8], "Si103": [4.12, 1.99, 7.97], "Si105": [5.17, 5.73, 0.63], "Si107": [1.91, 3.65, 6.66], "Bi108": [6.35, 3.1, 10.36]}}, {"charge": "−2", "unpaired_electrons": 1, "carriers": "on or beside the defect", "lowest_of_the_charges_tried_at_fermi_levels": "above 7.01 eV", "formation_energy_in_r2scan_ev": 14.98, "correction_included_in_hse06_ev": 1.15, "bonds_of_the_added_Bi": "O at 2.13, O at 2.26, O at 2.40 Å", "atoms_with_most_spin": [{"atom": "Bi108", "spin": 0.63}], "unpaired_electrons_tried_in_either_method": [1], "starts": {"HSE06": 1, "r²SCAN": 27}, "largest_force_ev_per_angstrom": 0.045, "relaxed_positions_of_atoms_that_moved_over_0.15_angstrom": {"O1": [4.35, 2.18, 1.09], "O2": [4.48, 1.99, 10.04], "O4": [7.15, 10.63, 3.57], "O5": [0.7, 3.06, 7.59], "O6": [8.4, 8.74, 2.3], "O7": [6.28, 3.3, 5.78], "O10": [3.33, 9.45, 1.2], "O12": [1.27, 5.56, 11.32], "O14": [8.85, 6.62, 0.84], "O16": [5.7, 7.23, 11.21], "O18": [7.02, 1.83, 11.19], "O19": [3.87, 5.29, 0.32], "O20": [8.11, 5.17, 6.24], "O21": [9.33, 11.2, 6.7], "O22": [2.67, 0.5, 0.02], "O23": [4.14, 6.71, 4.67], "O28": [2.1, 3.22, 5.3], "O30": [3.29, 2.97, 7.69], "O32": [2.7, 7.51, 7.8], "O33": [7.91, 6.3, 10.04], "O34": [2.09, 5.16, 6.96], "O39": [6.22, 1.67, 2.92], "O40": [0.34, 8.52, 6.95], "O41": [2.81, 9.93, 10.24], "O42": [8.5, 11.35, 10.17], "O43": [2.26, 10.04, 7.67], "O44": [5.13, 6.39, 2.2], "O46": [3.2, 0.66, 8.61], "O48": [8.74, 1.23, 3.49], "O49": [3.81, 4.49, 3.56], "O51": [6.5, 4.9, 12.15], "O59": [6.32, 5.36, 4.25], "O60": [8.12, 11.06, 1.14], "O61": [7.68, 8.87, 10.52], "O62": [6.91, 0.94, 5.4], "O63": [10.19, 6.64, 7.09], "O65": [5.05, 1.0, 7.03], "O66": [3.69, 1.94, 3.67], "O67": [5.76, 2.8, 8.17], "O68": [4.41, 9.04, 3.66], "O69": [5.09, 8.54, 6.24], "O70": [9.37, 9.39, 8.59], "O72": [2.51, 3.31, 11.08], "Si73": [8.27, 0.89, 11.32], "Si81": [6.38, 1.94, 6.73], "Si82": [3.32, 10.49, 8.8], "Si84": [8.93, 9.81, 10.08], "Si85": [6.84, 7.54, 10.11], "Si87": [3.51, 1.87, -0.26], "Si89": [1.94, 8.67, 6.95], "Si90": [7.42, 9.99, 2.11], "Si91": [4.87, 5.71, 3.64], "Si95": [4.69, 1.47, 2.49], "Si96": [7.21, 0.78, 3.86], "Si97": [7.24, 4.36, 5.1], "Si100": [2.81, 3.26, 3.85], "Si103": [4.34, 1.86, 8.31], "Si105": [5.38, 5.81, 0.68], "Bi108": [6.59, 3.62, 10.12]}}], "notes_on_the_results": {"warnings": ["HSE06 often shares a hole between two O in silica, as at five of our six sites of Al there, where spin resonance finds it on one."]}}